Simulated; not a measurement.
{"formula": "Ba2Ag2NiO2Se2", "space_group": "I4/mmm", "property": "vacancy", "of": {"defect": "Se vacancy", "charge": 0}, "method": {"name": "r²SCAN supercell, relaxed in a fixed cell", "program": "dft", "known_error": "In 25 pure metals the vacancy's energy was 0.3 eV from the measured one on average and up to 1.1 eV off, and five vacancies other than O's in compounds with a gap were 0.2 to 1.1 eV too low; no alloy or metallic compound was checked, and of magnetic compounds only two oxides, whose O vacancies were 0.3 and 0.9 eV too high."}, "notes": ["It is in an antiferromagnetic supercell of 72 atoms that repeats every 11.9 Å.", "In the compound the chemical potential of Se is at most its element's, and wherever it is lower, the vacancy costs less by as much.", "Only the neutral defect was calculated, though in a crystal with a gap a charged one may cost less.", "The remaining notes are on the crystal's structure and ground state.", "r²SCAN can choose the wrong magnetic order, or give one to a crystal that really has none."], "caution": "Some of these results are doubtful; see the notes after them.", "values": {"formation_energy_with_its_atom_put_in_its_element_eV": 2.32, "the_same_with_no_atom_moved_eV": 2.74, "element_as": "trigonal Se (space group P3_121)", "change_of_net_moment_muB": 0.0}, "structure": {"cell": {"a": 4.218, "c": 20.013}, "sites": [["Ag", "4d", 0, 0.5, 0.25], ["Ba", "4e", 0, 0, 0.4143], ["Ni", "2a", 0, 0, 0], ["O", "4c", 0, 0.5, 0], ["Se", "4e", 0, 0, 0.161]], "relaxed_in": "r²SCAN", "starting_structure": "a calculated one from the Open Quantum Materials Database"}, "ground_state": {"method": "r²SCAN", "program": "dft", "energy_above_hull_meV_per_atom": 62, "magnetic_order": "antiferromagnetic"}, "notes_on_the_results": {"notes": ["Relaxing moves the nearest atoms: 4 Ag by 0.21 Å inwards; 1 Ni by 0.27 Å outwards.", "The crystal's gap in r²SCAN is 0.53 eV, and the vacancy leaves no level deep in it, and no free electrons or holes. Its filled levels lie in the valence band or near it, so any electrons that it frees lie that low, which doesn't rule out a deep donor.", "One Se lies 8.4 Å away, about as far as the supercell reaches, yet its bond to one Ni, which is 7.4 Å from the defect, goes from 3.36 to 3.51 Å. So the distortion may be that of the defect and its copies together, and a lone one's may differ. A learned potential (PET-OMat) gave DFT its first guess, and found no other low minimum by pushing the atoms around this vacancy.", "The remaining notes are on the crystal's structure and ground state.", "Without a U, the gap in r²SCAN of a compound with moments on an open d shell can be several times too narrow."]}, "run_times": {"this_property": ["The learned potential PET-OMat, relaxations of a supercell with a vacancy (71 atoms, 1 defect position): 40 s on 16 vCPUs (Intel Xeon).", "r²SCAN relaxation in a fixed cell, 2 runs (9 k-points, spin-polarised): 1.8 min (72 atoms, 4 steps) and 3.1 min (71 atoms, 5 steps) on 16 vCPUs (Intel Xeon).", "r²SCAN single point, 4 runs (spin-polarised): from 29 s (18 atoms, 192 k-points) to 12 min (72 atoms, 48 k-points) on 16 vCPUs, summing to 23 min.", "r²SCAN single point (18 atoms, 36 k-points, spin-polarised): 35 s on 4 vCPUs (Intel Xeon).", "Together these used 7.7 vCPU-hours.", "Its runs, timed or not, include those on the perfect crystal, but not any shared ones behind its element's energy."]}}